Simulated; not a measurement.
{"formula": "Ag2HgGeTe2S2", "space_group": "C2", "property": "spontaneous polarisation and its reversal", "method": {"name": "r²SCAN+rVV10, with a search for a non-polar structure from which the Berry phase could be followed, at 0 K", "program": "The DFT code, with our own scripts for that search", "known_error": "The error of these figures isn't known, since our tests against measurement counted no such run."}, "notes": ["Of four far references that were found, DFT was given only the two that a learned potential, PET-OMat, chose after relaxing each itself. No value here is the potential's.", "References were sought only in the crystal's primitive cell. An antipolar order that needs a larger cell wasn't tried, and could lie far lower, even below the crystal.", "The search can miss a real ferroelectric, as in our tests it did NaNO₂, which reverses by turning its groups.", "The values leave out spin–orbit coupling.", "The remaining notes are on the crystal's structure and ground state.", "r²SCAN+rVV10 puts Cu's and Ag's filled d levels too high, so such a compound's gap is typically 0.6 to 1.1 eV too narrow, and can close.", "With spin–orbit coupling a gap in r²SCAN+rVV10 is usually too narrow, so it needn't be nearer the real one than the gap without."], "caution": "Some of these results are doubtful; see the notes after them.", "values": {"spontaneous_polarisation_μC_per_cm2": null, "switching_barrier_upper_bound_meV_per_atom": null, "polar_well_depth_upper_bound_meV_per_atom": null, "ideal_switching_field_upper_bound_MV_per_cm": null}, "structure": {"cell": {"a": 13.286, "b": 5.929, "c": 5.912, "beta": 114.69}, "sites": [["Ag", "4c", 0.245, 0, 0.3191], ["Hg", "2a", 0, 0.4226, 0], ["Ge", "2b", 0, 0.9197, 0.5], ["Te", "4c", 0.139, 0.1829, 0.8427], ["S", "4c", 0.1063, 0.7268, 0.3582]], "relaxed_in": "r²SCAN+rVV10", "starting_structure": "a calculated one from the Open Quantum Materials Database"}, "ground_state": {"method": "r²SCAN+rVV10", "program": "dft", "energy_above_hull_meV_per_atom": 47, "magnetic_order": "none"}, "notes_on_the_results": {"notes": ["This run failed a check, so its figures are only in these notes, as calculated, and aren't given as values. The non-polar structure that was found is so distant that, without a firm path to it, it says little of the polar well.", "No polarisation or barrier is given. The reference is a non-polar structure halfway to the reversed crystal, but it has no gap, or one under 0.15 eV, in r²SCAN+rVV10 (whose gaps are usually too narrow). Each atom is taken straight to a nearby place of its kind in the reversed copy, so routes on which a group turns far, and most on which layers slide, aren't tried.", "Relaxed with its symmetry held, the reference has space group C2/m, and came out 266 meV per atom above the crystal.", "With its own axes and origin, it has a = 14.051 Å, b = 5.563 Å, c = 6.21 Å and beta = 112.81°, with Ag at 4e (0.25, 0.25, 0), Hg at 2a (0, 0, 0), Ge at 2d (0, 0.5, 0.5), Te at 4i (0.0927, 0, 0.4727) and S at 4i (0.3919, 0, 0.0378).", "Another reference, in space group Immm, lies 377 meV per atom above the crystal. It gives no polarisation, since it has no gap, or one under 0.15 eV, in r²SCAN+rVV10 (whose gaps are usually too narrow).", "The search found only far references, which take a large shear, or a shift of over 1.2 Å for some atom or 0.56 Å as a root mean square. A real crystal may well not switch by so long a route."]}, "run_times": {"this_property": ["The learned potential PET-OMat, screening of polarisation-switching paths (8 atoms, 4 paths): 19 s on 4 vCPUs (Intel Xeon).", "r²SCAN+rVV10 relaxation, 6 runs (8 atoms): from 22 s (96 k-points, 13 steps) to 50 s (384 k-points, 6 steps) on 16 vCPUs (Intel Xeon), summing to 3.2 min.", "Together these used 52 vCPU-minutes."]}}